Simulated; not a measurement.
{"formula": "Sn4As3", "space_group": "R-3m", "property": "pair of antisites", "of": {"defect": "As and Sn on each other's sites", "charge": 0}, "method": {"name": "r²SCAN+rVV10 supercell, relaxed in a fixed cell", "program": "dft", "known_error": "It wasn't checked against measurement; in our tests larger cells changed it by up to 0.52 eV, and may change it by more where the two atoms aren't neighbours or leave their sites."}, "notes": ["Two nearby atoms of unlike elements, from among As and Sn, were exchanged in a supercell of 49 atoms that repeats every 10.8 Å, and all atoms were relaxed in the fixed cell.", "An element's sites are numbered in the order in which the structure lists them.", "The values leave out spin–orbit coupling."], "structure": {"cell": {"a": 4.092, "c": 36.103}, "sites": [["Sn", "6c", 0, 0, 0.1357], ["Sn", "6c", 0, 0, 0.289], ["As", "3a", 0, 0, 0], ["As", "6c", 0, 0, 0.4297]], "relaxed_in": "r²SCAN+rVV10", "starting_structure": "a calculated one from the Materials Project"}, "values": {"energy_to_exchange_two_nearby_atoms_eV": 0.72}, "ground_state": {"method": "r²SCAN+rVV10", "program": "dft", "energy_above_hull_meV_per_atom": 0, "magnetic_order": "none"}, "notes_on_the_results": {"notes": ["The cheapest pair is As2–Sn1 (2.76 Å), whose exchange takes 0.72 eV.", "The mean distance to the atoms that were nearest to each site goes from 2.89 to 2.97 Å with Sn on As2's site (1 As and 5 Sn, which end at 2.73 to 3.17 Å) and from 2.76 to 2.60 Å with As on Sn1's site (1 Sn and 2 As, which end at 2.54 to 2.73 Å).", "A learned potential (PET-OMat) gave DFT its first guesses, and found no other low minimum by pushing the atoms around this pair, leaving aside any in which it goes back. Also relaxed: As2–Sn2 (3.02 Å), 0.41 eV higher; As1–Sn2 (2.85 Å), 0.41 eV higher; As1–Sn1 (4.90 Å), 0.44 eV higher. That comparison is only on the relaxation's coarser k-points."]}, "run_times": {"this_property": ["The learned potential PET-OMat, relaxations of a supercell with an antisite pair (49 atoms, 4 defect positions): 33 s on 16 vCPUs (AMD EPYC).", "r²SCAN+rVV10 relaxation in a fixed cell, 5 runs (49 atoms, 18 k-points): from 61 s (4 steps) to 83 s (6 steps) on 16 vCPUs (AMD EPYC), summing to 5.8 min.", "r²SCAN+rVV10 single point, 2 runs: 28 s (7 atoms, 980 k-points) and 4.0 min (49 atoms, 140 k-points) on 16 vCPUs (AMD EPYC).", "r²SCAN+rVV10 single point (7 atoms, 126 k-points): 18 s on 4 vCPUs (AMD EPYC).", "Together these used 2.9 vCPU-hours.", "Its runs, timed or not, include those on the perfect crystal."]}}